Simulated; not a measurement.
{"material": "amorphous SiO₂/largely crystalline HfO₂ with an oxide layer of 50% Eu and 50% Rb", "family": "dipole layers between amorphous silica and largely crystalline hafnia", "design": {"dopant": "Eu", "codopant": "Rb", "share": 50}, "added_cations_1e14_per_cm2": {"Eu": 3.63, "Rb": 3.63}, "method": "Learned potentials made this structure. NEP89 quenched the two films, and PET-MAD relaxed them, and then, with every mass set to 25 u, melted the middle of the stack at 5000 K, held it at 3200 K for 4.5 ps, cooled it to 1400 K in 9 ps and then to 100 K, and relaxed it. r²SCAN in VASP at 420 eV (PAW, Γ point, dipole correction) then relaxed it for up to 12 steps, towards 0.12 eV/Å. Atoms tagged 0 stayed where the potentials put them, and those tagged 2 moved as one body. A threshold shift is the vacuum step of a blank, which is the same stack with a layer of HfO₂, less this stack's. The learned potential is poor for open 4f shells, so it melted Y in place of Eu, and only the DFT relaxation tells the two apart. There Eu is trivalent, with its 4f electrons held in the core, so their levels are left out of the gap. Our DFT code has no PAW file of Eu, Gd or Yb with 4f in the core, so VASP calculated these cells. The undoped ones are our DFT code's.", "check_against_measurements": "This method missed its check: for six elements, differences between mean shifts were 0.32 V off, where 0.25 was allowed and predicting no change gives 0.44. That supports a large change's direction, and not its size. The other quantities are unchecked. No measured shift was compared for Eu. No measured shift was compared for Rb.", "limits": "There is no silicon channel, gate metal or fixed charge, and the layer was put at the interface by hand. The potentials have no explicit long-range electrostatics. PET-MAD's energies favour large dipoles more than r²SCAN's do, so it probably exaggerates differences between layers. The slab's free faces can set its gap. The melt's height is fixed by an assumed volume for each oxide, which the added thickness mostly repeats.", "note": "This is one small glass. Its step scatters from glass to glass by 0.6 to 1.2 V, depending on the layer, so only the mean of many is a prediction. A state's shares are of its weight inside VASP's PAW spheres, and another division would give other shares.", "zero_of_the_shifts": "The blank only adds HfO₂ to HfO₂, which should shift nothing, yet its vacuum step lies 0.26 ± 0.05 V from that of the stack with no layer, for an unknown cause. So the zero of these shifts is unsure by about that much, and those from the blank were mostly more negative than the measured ones.", "threshold_shift_of_all_cells_V": {"mean": -1.35, "standard_error": 0.097, "cells": 124, "mean_from_the_stack_with_no_layer": -1.085}, "r2SCAN": {"vacuum_step_hafnia_less_silica_eV": -1.083, "slab_gap_eV": 4.028, "highest_filled_state_shares": {"O": 0.91, "Si": 0.0, "Hf": 0.03, "Rb": 0.01, "Eu": 0.05}, "lowest_empty_state_shares": {"O": 0.14, "Si": 0.0, "Hf": 0.86, "Rb": 0.0, "Eu": 0.0}, "threshold_shift_V": 0.316, "largest_force_left_eV_per_angstrom": 0.118, "dopants": {"Eu": {"effective_coordination_number": 5.37, "oxygen_bond_angstrom": 2.288, "share_of_its_oxygens_on_Si": 0.32, "share_of_its_oxygens_on_Hf": 0.74}, "Rb": {"effective_coordination_number": 6.79, "oxygen_bond_angstrom": 3.021, "share_of_its_oxygens_on_Si": 0.67, "share_of_its_oxygens_on_Hf": 0.41}}, "Si_O_Si_bridges": 43, "oxygens_on_one_Si": 10, "O_O_bonds": 0}, "structure_from_the_learned_potentials": {"cell_angstrom": [10.5, 10.5, 29.0], "elements": "O Si Si O O Si Si O O Si O O O O O O Si Si O O O O O Si O O O O O Si O O Si Si Si O O O O O Si O Si O O Si O Si O O O O O O Si Si Si O Si O Si O O O O O Si Si Si O O O O O Hf O O O O O Hf O Hf O Hf O O O O Hf O O O O O Hf O Hf Hf O Hf O O Hf Hf O O O O Hf O O Hf O O Hf Hf O Hf Hf O Hf Hf O O O Hf O O O O Hf O Hf O O Hf Hf O O O O O O Rb O Rb O O Eu Eu Eu O O Rb Rb Eu O O O", "tags": "1000100101101101111100110000111110100111001011001001100111001011001001112222122121212212112222211222212112121122122112121111112121122112221111111111111111111111", "positions_angstrom": [[3.153, 4.307, 9.561], [0.858, 0.258, 6.393], [0.683, 7.931, 6.045], [0.767, 7.976, 7.675], [7.721, 1.99, 12.954], [5.648, 7.048, 6.299], [1.409, 3.101, 6.458], [5.289, 5.741, 15.422], [6.904, 7.275, 5.247], [2.857, 2.762, 13.994], [4.283, 10.334, 11.022], [8.52, 2.298, 7.92], [1.966, 3.821, 13.21], [6.626, 10.293, 11.906], [2.857, 6.079, 7.764], [3.399, 1.615, 12.908], [1.818, 8.856, 11.568], [7.758, 0.96, 11.783], [9.784, 5.69, 11.159], [1.994, 8.889, 9.916], [10.346, 3.455, 6.2], [1.143, 9.414, 5.511], [10.055, 1.434, 16.498], [9.555, 9.155, 11.013], [4.306, 6.373, 5.643], [8.108, 4.556, 6.699], [7.948, 8.412, 7.332], [8.141, 2.042, 5.447], [8.402, 8.014, 10.947], [7.924, 2.79, 9.318], [0.988, 3.45, 10.649], [0.628, 5.244, 8.892], [6.004, 6.864, 12.356], [8.178, 8.204, 5.711], [5.676, 9.536, 10.845], [1.36, 10.481, 7.915], [1.685, 6.778, 5.517], [1.787, 10.472, 11.864], [6.26, 9.537, 9.316], [4.687, 6.011, 12.71], [8.206, 0.493, 6.001], [6.148, 6.028, 7.447], [10.381, 4.532, 10.145], [6.993, 0.261, 7.095], [2.763, 8.134, 12.639], [3.101, 0.819, 11.531], [1.627, 2.932, 8.045], [8.802, 3.104, 6.524], [9.978, 9.444, 9.478], [5.395, 8.51, 7.029], [6.852, 3.969, 8.95], [9.108, 3.574, 10.042], [2.212, 6.466, 10.523], [9.749, 0.4, 6.515], [2.838, 5.842, 6.17], [2.17, 3.024, 9.581], [8.378, 6.427, 10.674], [7.135, 5.903, 11.596], [6.639, 9.308, 7.764], [1.596, 1.596, 5.825], [0.746, 2.557, 16.39], [2.412, 4.269, 5.885], [5.547, 8.002, 11.293], [7.379, 1.662, 10.302], [9.667, 7.594, 5.521], [8.064, 9.692, 5.006], [2.236, 5.654, 9.179], [0.899, 9.18, 8.766], [7.376, 5.182, 8.016], [8.228, 6.095, 9.08], [1.204, 2.527, 17.98], [2.936, 1.785, 10.228], [4.659, 6.545, 22.183], [4.329, 8.295, 23.994], [3.181, 10.045, 23.568], [7.138, 4.795, 23.947], [5.231, 6.468, 18.57], [9.582, 8.298, 23.991], [7.181, 10.049, 21.988], [0.557, 4.713, 20.404], [0.517, 1.295, 22.461], [5.75, 8.258, 16.281], [5.774, 4.794, 22.469], [9.052, 6.443, 15.432], [3.184, 3.045, 23.565], [1.886, 4.801, 23.944], [2.323, 6.336, 14.666], [7.187, 6.539, 21.986], [6.141, 10.192, 18.166], [7.289, 10.171, 19.787], [4.657, 3.045, 22.175], [4.655, 10.048, 22.183], [9.908, 6.549, 22.178], [1.884, 1.295, 23.934], [9.581, 4.801, 23.994], [2.051, 9.68, 19.792], [3.668, 2.668, 19.472], [8.437, 6.546, 23.571], [5.772, 1.298, 22.473], [9.579, 1.291, 23.989], [8.435, 3.046, 23.576], [2.644, 5.061, 19.197], [1.931, 3.049, 21.981], [1.763, 3.123, 19.829], [5.475, 3.727, 16.011], [7.187, 3.046, 21.99], [1.034, 9.932, 18.172], [9.907, 3.049, 22.186], [0.872, 1.234, 20.236], [10.118, 0.754, 18.46], [9.901, 10.046, 22.173], [7.14, 8.295, 23.94], [7.405, 3.153, 19.845], [1.931, 10.042, 21.981], [1.936, 6.545, 21.981], [4.551, 4.598, 18.966], [4.624, 8.355, 18.039], [4.326, 1.3, 23.994], [7.021, 6.7, 15.724], [3.183, 6.544, 23.569], [2.926, 7.864, 19.459], [4.932, 1.32, 18.365], [1.333, 6.552, 19.767], [7.878, 6.861, 17.632], [5.148, 1.735, 16.467], [0.562, 8.31, 20.393], [0.522, 4.8, 22.467], [0.439, 6.314, 17.947], [1.888, 8.297, 23.938], [3.905, 4.295, 17.086], [3.696, 10.234, 18.742], [8.435, 10.045, 23.57], [7.138, 1.3, 23.949], [9.203, 5.362, 17.132], [6.234, 8.454, 20.229], [4.328, 4.791, 23.988], [0.521, 8.299, 22.463], [5.77, 8.297, 22.469], [8.473, 4.627, 19.035], [6.056, 1.354, 20.259], [6.02, 4.726, 20.412], [6.052, 3.233, 18.308], [7.43, 4.531, 16.158], [4.287, 3.366, 14.45], [0.399, 8.681, 15.7], [8.883, 9.72, 18.74], [7.082, 0.182, 15.221], [8.593, 1.603, 19.581], [3.237, 7.699, 16.768], [7.189, 6.542, 19.647], [4.17, 7.509, 14.72], [2.189, 5.629, 16.618], [0.249, 8.458, 11.862], [1.922, 2.215, 15.292], [9.416, 4.023, 13.641], [5.457, 3.447, 11.736], [2.533, 5.81, 12.546], [9.12, 0.06, 11.657], [6.544, 7.486, 13.76], [0.247, 4.108, 16.216]]}, "structure_after_r2SCAN": {"cell_angstrom": [10.5, 10.5, 29.0], "elements": "O Si Si O O Si Si O O Si O O O O O O Si Si O O O O O Si O O O O O Si O O Si Si Si O O O O O Si O Si O O Si O Si O O O O O O Si Si Si O Si O Si O O O O O Si Si Si O O O O O Hf O O O O O Hf O Hf O Hf O O O O Hf O O O O O Hf O Hf Hf O Hf O O Hf Hf O O O O Hf O O Hf O O Hf Hf O Hf Hf O Hf Hf O O O Hf O O O O Hf O Hf O O Hf Hf O O O O O O Rb O Rb O O Eu Eu Eu O O Rb Rb Eu O O O", "tags": "1000100101101101111100110000111110100111001011001001100111001011001001112222122121212212112222211222212112121122122112121111112121122112221111111111111111111111", "positions_angstrom": [[3.122, 4.348, 9.596], [0.858, 0.258, 6.393], [0.683, 7.931, 6.045], [0.767, 7.976, 7.675], [7.697, 1.981, 12.96], [5.648, 7.048, 6.299], [1.409, 3.101, 6.458], [5.496, 5.678, 15.296], [6.904, 7.275, 5.247], [3.053, 2.666, 13.922], [4.28, 10.273, 10.909], [8.52, 2.298, 7.92], [2.118, 3.684, 13.131], [6.597, 10.284, 11.894], [2.857, 6.079, 7.764], [3.581, 1.496, 12.866], [1.853, 8.86, 11.541], [7.736, 0.946, 11.792], [9.835, 5.696, 11.112], [2.012, 8.915, 9.893], [10.346, 3.455, 6.2], [1.143, 9.414, 5.511], [10.28, 1.336, 16.402], [9.572, 9.155, 11.028], [4.306, 6.373, 5.643], [8.108, 4.556, 6.699], [7.948, 8.412, 7.332], [8.141, 2.042, 5.447], [8.437, 7.997, 10.941], [7.923, 2.783, 9.321], [0.981, 3.44, 10.632], [0.611, 5.207, 8.832], [6.099, 6.809, 12.258], [8.178, 8.204, 5.711], [5.689, 9.504, 10.814], [1.36, 10.481, 7.915], [1.685, 6.778, 5.517], [1.817, 10.486, 11.833], [6.309, 9.531, 9.312], [4.783, 5.961, 12.614], [8.206, 0.493, 6.001], [6.148, 6.028, 7.447], [10.382, 4.517, 10.107], [6.993, 0.261, 7.095], [2.841, 8.156, 12.576], [3.158, 0.783, 11.481], [1.627, 2.932, 8.045], [8.802, 3.104, 6.524], [9.987, 9.459, 9.492], [5.395, 8.51, 7.029], [6.852, 3.969, 8.95], [9.099, 3.572, 10.055], [2.098, 6.527, 10.467], [9.749, 0.4, 6.515], [2.838, 5.842, 6.17], [2.18, 3.028, 9.577], [8.437, 6.42, 10.622], [7.188, 5.837, 11.486], [6.639, 9.308, 7.764], [1.596, 1.596, 5.825], [0.951, 2.473, 16.274], [2.412, 4.269, 5.885], [5.598, 7.963, 11.234], [7.39, 1.649, 10.302], [9.667, 7.594, 5.521], [8.064, 9.692, 5.006], [2.194, 5.676, 9.157], [0.899, 9.18, 8.766], [7.376, 5.182, 8.016], [8.278, 6.094, 9.031], [1.429, 2.522, 17.849], [2.974, 1.81, 10.228], [4.967, 6.503, 21.998], [4.637, 8.253, 23.809], [3.489, 10.003, 23.383], [7.446, 4.753, 23.762], [5.537, 6.388, 18.401], [9.89, 8.256, 23.806], [7.489, 10.007, 21.803], [0.861, 4.676, 20.237], [0.825, 1.253, 22.276], [6.012, 8.195, 16.179], [6.082, 4.752, 22.284], [9.256, 6.336, 15.19], [3.492, 3.003, 23.38], [2.194, 4.759, 23.759], [2.464, 6.34, 14.554], [7.495, 6.497, 21.801], [6.454, 10.188, 17.996], [7.563, 10.148, 19.626], [4.965, 3.003, 21.99], [4.963, 10.006, 21.998], [10.216, 6.507, 21.993], [2.192, 1.253, 23.749], [9.889, 4.759, 23.809], [2.358, 9.624, 19.63], [3.94, 2.606, 19.297], [8.745, 6.504, 23.386], [6.08, 1.256, 22.288], [9.887, 1.249, 23.804], [8.743, 3.004, 23.391], [2.961, 5.016, 19.066], [2.239, 3.007, 21.796], [2.057, 3.081, 19.668], [5.742, 3.654, 15.835], [7.495, 3.004, 21.805], [1.331, 9.899, 18.028], [10.215, 3.007, 22.001], [1.16, 1.189, 20.077], [10.395, 0.675, 18.36], [10.209, 10.004, 21.988], [7.448, 8.253, 23.755], [7.684, 3.09, 19.66], [2.239, 10.0, 21.796], [2.244, 6.503, 21.796], [4.854, 4.523, 18.807], [4.905, 8.281, 17.927], [4.634, 1.258, 23.808], [7.239, 6.62, 15.561], [3.491, 6.502, 23.384], [3.229, 7.816, 19.323], [5.207, 1.265, 18.198], [1.634, 6.5, 19.596], [8.187, 6.814, 17.406], [5.417, 1.675, 16.3], [0.876, 8.255, 20.22], [0.83, 4.758, 22.282], [0.703, 6.218, 17.795], [2.196, 8.255, 23.753], [4.215, 4.179, 16.967], [3.994, 10.168, 18.582], [8.743, 10.003, 23.385], [7.446, 1.258, 23.764], [9.456, 5.303, 16.911], [6.466, 8.437, 20.047], [4.636, 4.749, 23.803], [0.829, 8.257, 22.278], [6.078, 8.255, 22.284], [8.75, 4.514, 18.782], [6.329, 1.316, 20.095], [6.335, 4.66, 20.235], [6.336, 3.154, 18.142], [7.664, 4.472, 15.993], [4.466, 3.328, 14.332], [0.652, 8.599, 15.527], [9.174, 9.638, 18.641], [7.449, 0.088, 15.254], [8.857, 1.523, 19.444], [3.497, 7.614, 16.691], [7.536, 6.51, 19.469], [4.349, 7.556, 14.601], [2.461, 5.487, 16.482], [0.282, 8.48, 11.867], [2.161, 2.109, 15.227], [9.584, 3.873, 13.484], [5.472, 3.432, 11.614], [2.601, 5.739, 12.46], [9.099, 0.042, 11.689], [6.705, 7.425, 13.632], [0.431, 4.0, 16.021]]}, "run_times": ["melt and quench of 2 cells with the learned potential PET-MAD, 64 runs (160 atoms): 1,997 to 6,272 s each on 4 vCPUs (AMD EPYC, Intel Xeon).", "r²SCAN relaxation in VASP, 124 runs (160 atoms): 859 to 5,820 s each on 16 vCPUs (AMD EPYC, Intel Xeon).", "HSE06 single point in VASP, 4 runs (160 atoms): 1,174 to 1,704 s each on 16 vCPUs (AMD EPYC).", "r²SCAN relaxation in VASP, with no result as it passed its time limit: 24,004 s on 16 vCPUs (AMD EPYC)."]}